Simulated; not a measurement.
{"title": "Infrared bands before and after a step. Co-reactant's ligand exchange, on α-cristobalite SiO₂(101) with 4.9 single silanols per nm²: first Hf(OMe)₄ monomer binds at O–H and loses OMe as MeOH; and in this step H₂S replaces the grafted group's OMe with SH, releasing MeOH", "sort": "co-reactant's ligand exchange", "process": "Steps of this sort occur in a co-reactant's half-cycle of atomic layer deposition. These molecules and this surface are one of many combinations that were calculated for comparison, and need not be a working process.", "equation": "O–Hf(OMe)₃* + H₂S → O–Hf(OMe)₂(SH)* + MeOH", "notation": "A star marks what is bound to the surface. The atoms before a grafted atom count the surface's hydrogens that its ligands have taken, and it may be bonded to more. OMe is methoxo.", "surface": "α-cristobalite SiO₂(101) with 4.9 single silanols per nm², carrying the product of O–H* + Hf(OMe)₄ → O–Hf(OMe)₃* + MeOH. Its Hf atom is bonded to one O and one OH of the face's own", "molecules": ["Hf(OMe)₄, tetramethoxohafnium", "H₂S, hydrogen sulfide", "MeOH, methanol"], "series": [{"series": "on α-cristobalite SiO₂(101) with 4.9 single silanols per nm²: first M(OMe)₄ binds at O–H and loses OMe as MeOH; and in this step H₂S replaces the grafted group's OMe with SH, releasing MeOH", "what_changes": "the central atom M", "here": "Hf"}, {"series": "on α-cristobalite SiO₂(101) with 4.9 single silanols per nm²: first HfL₄ binds at O–H and loses L as HL; and in this step H₂S replaces the grafted group's L with SH, releasing HL", "what_changes": "the ligand L", "here": "OMe"}, {"series": "on α-cristobalite SiO₂(101) with 4.9 single silanols per nm²: first Hf(OMe)₄ monomer binds at O–H and loses OMe as MeOH; and in this step HY replaces the grafted group's OMe with Y, releasing MeOH", "what_changes": "the molecule HY", "here": "H₂S"}], "method": {"structures": "The slab was cut from the bulk crystal, with two sheets of tetrahedra. Its lowest layers are held at the bulk's places, and their cut bonds are capped with H. Its top was annealed with the learned potential PET-MAD-S 1.6, and r²SCAN+rVV10 then chose among several forms. The cell has r²SCAN+rVV10's own lattice constants. A learned potential (or in a few steps a rule) proposed the step's product, and r²SCAN+rVV10 in our DFT code relaxed it and the surface before the step. Lower forms may exist. The periodic cell is 12.86 by 12.86 Å at 99°, with about 10 Å of vacuum along z. For this record each method relaxed all but the 40 held atoms again, in that same cell, by our quasi-Newton optimiser on VASP's forces, to 0.015 eV/Å unless a doubt says otherwise.", "dft": "Plane-wave PAW DFT in VASP 6.6.1, with a cutoff of 520 eV, the Γ point alone, Gaussian smearing of 0.01 eV, a dipole correction, and no spin unless a note says so. A value is r²SCAN+rVV10's unless it names another method.", "vibrations": "Each method's force constants are from central differences of its forces, at ±0.03 Å, or ±0.015 Å for an H on C, N, O, F or another H. Only the atoms whose positions are listed move: the added and the reacting groups, some other groups whose bond to H the step stretches, shortens or turns, and some of the atoms that hold them. The others are held in place, and atoms that a translation of the slab relates share their constants.", "bands": "A band gathers nearby modes with one assignment, and gives their summed intensity and their mean wavenumber, weighted by the intensities of r²SCAN+rVV10's modes. Another method's modes, and those with every moving H replaced by D, are matched by overlap, and left out where that is poor. Modes under 300 cm⁻¹ aren't given, nor the slab's own, nor most that are dark because like groups move out of phase. A band's coupling is the kinetic energy that the held neighbours would have as free masses, as a share of its own. It's stated from 4%, where the band is less sure, and the band is left out from 8%, or from 30% for a ligand's own motion. Some that are given still lie among the slab's own phonons, and would mix with them.", "assignments": "Our code makes the assignments, by each bond's share of the potential energy and the bends' kinetic energies. Shares are rough for bends, and for bonds in a ring or a bridge, so a name with a share under half is unsure too. “On” lists a group's bonded neighbours, and a dash says nothing of a bond's order. Symmetric and antisymmetric compare a bridge's bonds to like atoms, and otherwise the like bonds of the atom that is named first. A skeletal bend changes the directions of the named atom's bonds to heavy atoms. Its share is scaled down above 1100 cm⁻¹, where such motion is mostly recoil. A group is called hydrogen-bonded if its H points towards a C, N, O or F within 2.2 Å, and weakly so within 2.6 Å. Those limits are 2.3 and 2.9 Å for a heavier chalcogen or halogen, and 1.8 and 2.05 Å for a hydride. A force constant is the Cartesian one between the bond's two atoms, along the bond, and not a valence one.", "intensities": "An intensity is the usual double-harmonic one, per mole of cells, for only the named directions of the field. The normal one is from the slope of the whole cell's dipole, so it includes the slab's screening, and is that for a field in the vacuum. That slope is found from the forces in fields of ±0.1 V/Å in PBEsol, and otherwise from the displacements. The in-plane one sums both directions, from PBEsol's Born charges by perturbation theory, with no dipole correction. These are rough on so few k-points, and what their sum misses zero by is taken off the slab's own heavy atoms.", "anharmonicity": "“With anharmonicity” is an estimate for stretches of H, which takes each bond as a Morse oscillator whose exponent is from DFT's forces at ±0.06 Å, with one exponent for all of a carbon's H. It's rough for hydrogen-bonded groups."}, "known_errors": ["Against 27 measured bands of groups on oxides and nitrides, mostly as powders or films, r²SCAN+rVV10's wavenumbers (with anharmonicity for stretches of H, and otherwise harmonic) are a median 1.5% off, or 27 cm⁻¹, with 11 too high. 25 are within 6%, and the worst is 9% off. Of 24 differences of 20 cm⁻¹ or more between like bands, 19 have the right sign, and their median error is 60%. 2 more measured bands couldn't be matched with a calculated one. 1 hadn't finished, and couldn't turn the verdict. That missed our marks, which were a median of 2.5%, nine in ten within 6%, four signs in five, and differences to 50%.", "Intensities weren't checked on surfaces. In 21 measured bands of 8 small gases, r²SCAN+rVV10's are a median 18% off, and lie between 0.7 and 1.6 times the measured ones, which are themselves unsure by 10 to 20%.", "On 10 structures, letting one more shell of atoms move moved the bands above 1200 cm⁻¹ by a median of under 0.1% (at most 0.9%), and moved or split the lower ones by a median 0.7% (at most 7.4%). The former's intensities of over 10 km/mol changed by a median of under 1% (at most 87%).", "On 10 structures, a cutoff of 800 eV with finer grids (or on a metal a finer k-mesh and semicore shells) moved the bands above 1200 cm⁻¹ by a median 0.4% (at most 0.9%), and moved or split the lower ones by a median 0.2% (at most 2.1%). The former's intensities of over 10 km/mol changed by a median 3% (at most 25%).", "Wavenumbers are unscaled, and are for this one structure at rest, with its periodic images moving in phase. Overtones, Fermi resonances, line widths, temperature, other conformers and sites, and coupling to groups that are held are all left out."], "before_the_step": {"moving_atoms": "HfSi₃C₃H₁₁O₆", "modes_given": "37 of 72", "bands": [{"assignment": "O–H stretch of OH on Hf and Si", "at": "O105", "modes": 1, "harmonic_per_cm": {"r²SCAN+rVV10": 3684, "rev-vdW-DF2": 3567, "PBEsol": 3490}, "with_anharmonicity_per_cm": 3491, "harmonic_with_D_per_cm": 2681, "bond_Å": {"r²SCAN+rVV10": 0.969, "rev-vdW-DF2": 0.98, "PBEsol": 0.985}, "force_constant_eV_per_Å2": 46.0}, {"assignment": "O–H stretch of hydrogen-bonded OH on Si", "at": "O97", "modes": 1, "harmonic_per_cm": {"r²SCAN+rVV10": 3384, "rev-vdW-DF2": 3260, "PBEsol": 3215}, "with_anharmonicity_per_cm": 3121, "harmonic_with_D_per_cm": 2473, "bond_Å": {"r²SCAN+rVV10": 0.981, "rev-vdW-DF2": 0.992, "PBEsol": 0.996}, "force_constant_eV_per_Å2": 40.6, "hydrogen_bond": "1.81 Å from H to O"}, {"assignment": "antisymmetric C–H stretch of CH₃ on O", "at": "C113 C118 C123", "modes": 6, "harmonic_per_cm": {"r²SCAN+rVV10": 3063, "rev-vdW-DF2": 2975, "PBEsol": 2988}, "range_per_cm": [3053, 3075], "with_anharmonicity_per_cm": 2931, "harmonic_with_D_per_cm": 2272, "normal_intensity_km_per_mol": {"r²SCAN+rVV10": 41, "rev-vdW-DF2": 39, "PBEsol": 23}, "in_plane_intensity_km_per_mol": {"PBEsol": 97}, "bond_Å": {"r²SCAN+rVV10": 1.095, "rev-vdW-DF2": 1.104, "PBEsol": 1.106}, "force_constant_eV_per_Å2": 29.2}, {"assignment": "symmetric C–H stretch of CH₃ on O", "at": "C113 C118 C123", "modes": 3, "harmonic_per_cm": {"r²SCAN+rVV10": 2987, "rev-vdW-DF2": 2906, "PBEsol": 2913}, "range_per_cm": [2985, 2991], "with_anharmonicity_per_cm": 2855, "harmonic_with_D_per_cm": 2138, "normal_intensity_km_per_mol": {"r²SCAN+rVV10": 88, "rev-vdW-DF2": 81, "PBEsol": 100}, "in_plane_intensity_km_per_mol": {"PBEsol": 130}, "bond_Å": {"r²SCAN+rVV10": 1.095, "rev-vdW-DF2": 1.104, "PBEsol": 1.106}, "force_constant_eV_per_Å2": 29.1}, {"assignment": "antisymmetric deformation of CH₃ on O", "at": "C113 C118 C123", "modes": 6, "harmonic_per_cm": {"r²SCAN+rVV10": 1487, "rev-vdW-DF2": 1442, "PBEsol": 1423}, "range_per_cm": [1485, 1490], "harmonic_with_D_per_cm": 1072, "normal_intensity_km_per_mol": {"r²SCAN+rVV10": 9.4, "rev-vdW-DF2": 8.4, "PBEsol": 6.4}, "in_plane_intensity_km_per_mol": {"PBEsol": 20}}, {"assignment": "umbrella of CH₃ on O", "at": "C113 C118 C123", "modes": 3, "harmonic_per_cm": {"r²SCAN+rVV10": 1469, "rev-vdW-DF2": 1427, "PBEsol": 1407}, "range_per_cm": [1466, 1473], "harmonic_with_D_per_cm": 1097, "normal_intensity_km_per_mol": {"r²SCAN+rVV10": 0.5, "rev-vdW-DF2": 1.0, "PBEsol": 0.3}, "in_plane_intensity_km_per_mol": {"PBEsol": 4.0}}, {"assignment": "O–C stretch of CH₃ on O", "at": "C118", "share_percent": 76, "mixed_with": "Hf–O stretch of O on C and Hf (20%)", "modes": 1, "harmonic_per_cm": {"r²SCAN+rVV10": 1207, "rev-vdW-DF2": 1174, "PBEsol": 1210}, "harmonic_with_D_per_cm": 1204, "normal_intensity_km_per_mol": {"r²SCAN+rVV10": 160, "rev-vdW-DF2": 150, "PBEsol": 170}, "in_plane_intensity_km_per_mol": {"PBEsol": 150}, "bond_Å": {"r²SCAN+rVV10": 1.398, "rev-vdW-DF2": 1.405, "PBEsol": 1.395}, "force_constant_eV_per_Å2": 23.3}, {"assignment": "rock of CH₃ on O", "at": "C113 C118 C123", "modes": 6, "harmonic_per_cm": {"r²SCAN+rVV10": 1180, "rev-vdW-DF2": 1142, "PBEsol": 1133}, "range_per_cm": [1172, 1185], "by_field_per_cm": {"normal": 1184, "in_plane": 1179}, "harmonic_with_D_per_cm": 913}, {"assignment": "O–C stretch of CH₃ on O", "at": "C113", "modes": 1, "harmonic_per_cm": {"r²SCAN+rVV10": 1108, "rev-vdW-DF2": 1075, "PBEsol": 1104}, "bond_Å": {"r²SCAN+rVV10": 1.415, "rev-vdW-DF2": 1.422, "PBEsol": 1.413}, "force_constant_eV_per_Å2": 21.3}, {"assignment": "O–C stretch of CH₃ on O", "at": "C123", "modes": 1, "harmonic_per_cm": {"r²SCAN+rVV10": 1066, "rev-vdW-DF2": 1035, "PBEsol": 1067}, "harmonic_with_D_per_cm": 1047, "normal_intensity_km_per_mol": {"r²SCAN+rVV10": 0.6, "rev-vdW-DF2": 0.0, "PBEsol": 7.2}, "bond_Å": {"r²SCAN+rVV10": 1.424, "rev-vdW-DF2": 1.431, "PBEsol": 1.422}, "force_constant_eV_per_Å2": 20.4}, {"assignment": "Si–O stretch of O on Hf and Si", "at": "O98", "share_percent": 52, "mixed_with": "Hf–O stretch of O on Hf and Si (16%)", "modes": 1, "harmonic_per_cm": {"r²SCAN+rVV10": 1042, "rev-vdW-DF2": 1009, "PBEsol": 1024}, "harmonic_with_D_per_cm": 1036, "bond_Å": {"r²SCAN+rVV10": 1.603, "rev-vdW-DF2": 1.616, "PBEsol": 1.614}, "force_constant_eV_per_Å2": 27.4}, {"assignment": "Si–O stretch of OH on Si", "at": "O97", "share_percent": 37, "mixed_with": "bend of OH on Si (22%); motion of the slab's own bonds (18%)", "modes": 1, "harmonic_per_cm": {"r²SCAN+rVV10": 999, "rev-vdW-DF2": 975, "PBEsol": 989}, "normal_intensity_km_per_mol": {"r²SCAN+rVV10": 1.0, "rev-vdW-DF2": 0.0, "PBEsol": 3.2}, "bond_Å": {"r²SCAN+rVV10": 1.616, "rev-vdW-DF2": 1.631, "PBEsol": 1.622}, "force_constant_eV_per_Å2": 27.7}, {"assignment": "bend of OH on Hf and Si", "at": "O105", "share_percent": 51, "mixed_with": "Si–O stretch of OH on Si (26%)", "modes": 1, "harmonic_per_cm": {"r²SCAN+rVV10": 969, "rev-vdW-DF2": 940, "PBEsol": 923}}, {"assignment": "bend of OH on Si", "at": "O97", "share_percent": 49, "mixed_with": "Si–O stretch of OH on Si (30%)", "modes": 1, "harmonic_per_cm": {"r²SCAN+rVV10": 900, "rev-vdW-DF2": 882, "PBEsol": 883}}, {"assignment": "Si–O stretch of OH on Hf and Si", "at": "O105", "modes": 1, "harmonic_per_cm": {"r²SCAN+rVV10": 853, "rev-vdW-DF2": 821, "PBEsol": 836}, "harmonic_with_D_per_cm": 858, "bond_Å": {"r²SCAN+rVV10": 1.665, "rev-vdW-DF2": 1.679, "PBEsol": 1.673}, "force_constant_eV_per_Å2": 20.3}, {"assignment": "torsion of OH on Si", "at": "O97", "modes": 1, "harmonic_per_cm": {"r²SCAN+rVV10": 776, "rev-vdW-DF2": 761, "PBEsol": 766}, "harmonic_with_D_per_cm": 554}, {"assignment": "Hf–O stretch of O on C and Hf", "at": "O114 O119 O124", "share_percent": 78, "mixed_with": "O–C stretch of CH₃ on O (15%)", "coupling_percent": 17, "modes": 2, "harmonic_per_cm": {"r²SCAN+rVV10": 489, "rev-vdW-DF2": 477, "PBEsol": 487}, "range_per_cm": [482, 503], "by_field_per_cm": {"normal": 496, "in_plane": 485}, "harmonic_with_D_per_cm": 467, "bond_Å": {"r²SCAN+rVV10": 1.953, "rev-vdW-DF2": 1.963, "PBEsol": 1.958}, "force_constant_eV_per_Å2": 20.1}], "strongest_left_out_for_their_coupling": ["antisymmetric Hf–O stretch of O on C and Hf", "bend of OH on Hf and Si", "skeletal bend at Hf on five O", "Hf–O stretch of OH on Hf and Si", "Hf–O stretch of O on Hf and Si"], "agreement": "rev-vdW-DF2's wavenumbers lie a mean 2.9% below r²SCAN+rVV10's, and it agrees on the order of 30 of 30 pairs of bands 20 to 200 cm⁻¹ apart. PBEsol's wavenumbers lie a mean 2.4% below r²SCAN+rVV10's, and it agrees on the order of 30 of 30 pairs of bands 20 to 200 cm⁻¹ apart.", "positions_Å": "Si73 4.93 7.44 11.15; Si74 1.25 10.60 11.10; Si81 5.08 12.32 11.45; O97 5.15 8.03 12.64; O98 1.51 11.20 12.56; H101 4.55 8.66 13.09; H102 5.26 10.85 13.19; O105 4.75 11.63 12.93; Hf112 2.72 11.42 14.08; C113 4.02 14.36 14.28; O114 3.00 13.38 14.21; H115 5.00 13.91 14.42; H116 4.04 14.95 13.36; H117 3.82 15.04 15.12; C118 0.72 11.27 16.68; O119 1.60 11.17 15.60; H120 1.02 10.60 17.48; H121 -0.30 11.01 16.36; H122 0.71 12.30 17.06; C123 3.67 8.73 15.33; O124 3.82 9.74 14.34; H125 3.00 9.07 16.14; H126 3.24 7.82 14.89; H127 4.64 8.48 15.76"}, "after_the_step": {"moving_atoms": "HfSi₃C₂H₉SO₅", "modes_given": "28 of 63", "bands": [{"assignment": "O–H stretch of weakly hydrogen-bonded OH on Si", "at": "O97", "modes": 1, "harmonic_per_cm": {"r²SCAN+rVV10": 3645, "rev-vdW-DF2": 3506, "PBEsol": 3385}, "with_anharmonicity_per_cm": 3433, "harmonic_with_D_per_cm": 2656, "bond_Å": {"r²SCAN+rVV10": 0.969, "rev-vdW-DF2": 0.981, "PBEsol": 0.988}, "force_constant_eV_per_Å2": 45.8, "hydrogen_bond": "2.47 Å from H to S"}, {"assignment": "O–H stretch of weakly hydrogen-bonded OH on Hf and Si", "at": "O105", "modes": 1, "harmonic_per_cm": {"r²SCAN+rVV10": 3621, "rev-vdW-DF2": 3468, "PBEsol": 3315}, "with_anharmonicity_per_cm": 3419, "harmonic_with_D_per_cm": 2637, "bond_Å": {"r²SCAN+rVV10": 0.973, "rev-vdW-DF2": 0.985, "PBEsol": 0.995}, "force_constant_eV_per_Å2": 44.9, "hydrogen_bond": "2.35 Å from H to O"}, {"assignment": "antisymmetric C–H stretch of CH₃ on O", "at": "C113 C118", "modes": 4, "harmonic_per_cm": {"r²SCAN+rVV10": 3066, "rev-vdW-DF2": 2980, "PBEsol": 2990}, "range_per_cm": [3060, 3073], "with_anharmonicity_per_cm": 2933, "harmonic_with_D_per_cm": 2274, "normal_intensity_km_per_mol": {"r²SCAN+rVV10": 29, "rev-vdW-DF2": 27, "PBEsol": 17}, "in_plane_intensity_km_per_mol": {"PBEsol": 59}, "bond_Å": {"r²SCAN+rVV10": 1.095, "rev-vdW-DF2": 1.104, "PBEsol": 1.106}, "force_constant_eV_per_Å2": 29.3}, {"assignment": "symmetric C–H stretch of CH₃ on O", "at": "C113 C118", "modes": 2, "harmonic_per_cm": {"r²SCAN+rVV10": 2988, "rev-vdW-DF2": 2910, "PBEsol": 2914}, "range_per_cm": [2987, 2991], "with_anharmonicity_per_cm": 2856, "harmonic_with_D_per_cm": 2138, "normal_intensity_km_per_mol": {"r²SCAN+rVV10": 32, "rev-vdW-DF2": 28, "PBEsol": 41}, "in_plane_intensity_km_per_mol": {"PBEsol": 110}, "bond_Å": {"r²SCAN+rVV10": 1.095, "rev-vdW-DF2": 1.104, "PBEsol": 1.106}, "force_constant_eV_per_Å2": 29.3}, {"assignment": "S–H stretch of SH on Hf", "at": "S128", "modes": 1, "harmonic_per_cm": {"r²SCAN+rVV10": 2688, "rev-vdW-DF2": 2589, "PBEsol": 2614}, "with_anharmonicity_per_cm": 2584, "harmonic_with_D_per_cm": 1930, "normal_intensity_km_per_mol": {"r²SCAN+rVV10": 0.2, "rev-vdW-DF2": 0.1, "PBEsol": 0.2}, "in_plane_intensity_km_per_mol": {"PBEsol": 1.0}, "bond_Å": {"r²SCAN+rVV10": 1.341, "rev-vdW-DF2": 1.354, "PBEsol": 1.355}, "force_constant_eV_per_Å2": 25.6}, {"assignment": "antisymmetric deformation of CH₃ on O", "at": "C113 C118", "modes": 4, "harmonic_per_cm": {"r²SCAN+rVV10": 1487, "rev-vdW-DF2": 1440, "PBEsol": 1421}, "range_per_cm": [1484, 1490], "harmonic_with_D_per_cm": 1072, "normal_intensity_km_per_mol": {"r²SCAN+rVV10": 10, "rev-vdW-DF2": 9.3, "PBEsol": 8.3}, "in_plane_intensity_km_per_mol": {"PBEsol": 19}}, {"assignment": "umbrella of CH₃ on O", "at": "C113 C118", "modes": 2, "harmonic_per_cm": {"r²SCAN+rVV10": 1472, "rev-vdW-DF2": 1428, "PBEsol": 1409}, "harmonic_with_D_per_cm": 1100, "normal_intensity_km_per_mol": {"r²SCAN+rVV10": 0.1, "rev-vdW-DF2": 0.3, "PBEsol": 0.3}, "in_plane_intensity_km_per_mol": {"PBEsol": 1.8}}, {"assignment": "O–C stretch of CH₃ on O", "at": "C118", "share_percent": 76, "mixed_with": "Hf–O stretch of O on C and Hf (21%)", "modes": 1, "harmonic_per_cm": {"r²SCAN+rVV10": 1209, "rev-vdW-DF2": 1179, "PBEsol": 1216}, "harmonic_with_D_per_cm": 1205, "normal_intensity_km_per_mol": {"r²SCAN+rVV10": 72, "rev-vdW-DF2": 70, "PBEsol": 110}, "in_plane_intensity_km_per_mol": {"PBEsol": 230}, "bond_Å": {"r²SCAN+rVV10": 1.397, "rev-vdW-DF2": 1.403, "PBEsol": 1.393}, "force_constant_eV_per_Å2": 23.0}, {"assignment": "rock of CH₃ on O", "at": "C113 C118", "modes": 4, "harmonic_per_cm": {"r²SCAN+rVV10": 1180, "rev-vdW-DF2": 1142, "PBEsol": 1133}, "range_per_cm": [1174, 1182], "harmonic_with_D_per_cm": 912}, {"assignment": "bend of OH on Hf and Si", "at": "O105", "share_percent": 60, "mixed_with": "O–C stretch of CH₃ on O (21%)", "modes": 1, "harmonic_per_cm": {"r²SCAN+rVV10": 1114, "rev-vdW-DF2": 1100, "PBEsol": 1137}}, {"assignment": "O–C stretch of CH₃ on O", "at": "C113", "share_percent": 58, "mixed_with": "bend of OH on Hf and Si (21%)", "modes": 1, "harmonic_per_cm": {"r²SCAN+rVV10": 1101, "rev-vdW-DF2": 1071, "PBEsol": 1103}, "normal_intensity_km_per_mol": {"r²SCAN+rVV10": 0.0, "rev-vdW-DF2": 21, "PBEsol": 8.4}, "bond_Å": {"r²SCAN+rVV10": 1.417, "rev-vdW-DF2": 1.425, "PBEsol": 1.414}, "force_constant_eV_per_Å2": 20.8}, {"assignment": "Si–O stretch of O on Hf and Si", "at": "O98", "share_percent": 56, "mixed_with": "Hf–O stretch of O on Hf and Si (19%)", "modes": 1, "harmonic_per_cm": {"r²SCAN+rVV10": 1050, "rev-vdW-DF2": 1018, "PBEsol": 1032}, "harmonic_with_D_per_cm": 1050, "bond_Å": {"r²SCAN+rVV10": 1.601, "rev-vdW-DF2": 1.612, "PBEsol": 1.61}, "force_constant_eV_per_Å2": 27.3}, {"assignment": "Si–O stretch of OH on Si", "at": "O97", "share_percent": 76, "mixed_with": "motion of the slab's own bonds (18%)", "modes": 1, "harmonic_per_cm": {"r²SCAN+rVV10": 943, "rev-vdW-DF2": 910, "PBEsol": 924}, "harmonic_with_D_per_cm": 918, "bond_Å": {"r²SCAN+rVV10": 1.628, "rev-vdW-DF2": 1.643, "PBEsol": 1.636}, "force_constant_eV_per_Å2": 25.8}, {"assignment": "bend of OH on Si", "at": "O97", "share_percent": 43, "mixed_with": "Si–O stretch of OH on Hf and Si (22%); motion of the slab's own bonds (19%)", "coupling_percent": 4, "modes": 1, "harmonic_per_cm": {"r²SCAN+rVV10": 850, "rev-vdW-DF2": 828, "PBEsol": 843}}, {"assignment": "Si–O stretch of OH on Hf and Si", "at": "O105", "share_percent": 74, "coupling_percent": 4, "modes": 1, "harmonic_per_cm": {"r²SCAN+rVV10": 835, "rev-vdW-DF2": 806, "PBEsol": 816}, "bond_Å": {"r²SCAN+rVV10": 1.672, "rev-vdW-DF2": 1.685, "PBEsol": 1.681}, "force_constant_eV_per_Å2": 19.4}, {"assignment": "bend of SH on Hf", "at": "S128", "share_percent": 47, "mixed_with": "bend of OH on Hf and Si (26%)", "coupling_percent": 5, "modes": 1, "harmonic_per_cm": {"r²SCAN+rVV10": 535, "rev-vdW-DF2": 529}}, {"assignment": "symmetric Hf–O stretch of O on C and Hf", "at": "O114 O119", "share_percent": 65, "mixed_with": "O–C stretch of CH₃ on O (16%)", "coupling_percent": 13, "modes": 1, "harmonic_per_cm": {"r²SCAN+rVV10": 502, "rev-vdW-DF2": 491, "PBEsol": 493}, "harmonic_with_D_per_cm": 480, "bond_Å": {"r²SCAN+rVV10": 1.918, "rev-vdW-DF2": 1.927, "PBEsol": 1.921}, "force_constant_eV_per_Å2": 23.5}], "strongest_left_out_for_their_coupling": ["antisymmetric Hf–O stretch of O on C and Hf", "torsion of OH on Si", "bend of OH on Hf and Si", "Hf–S stretch of SH on Hf", "Hf–O stretch of OH on Hf and Si"], "agreement": "rev-vdW-DF2's wavenumbers lie a mean 2.9% below r²SCAN+rVV10's, and it agrees on the order of 18 of 18 pairs of bands 20 to 200 cm⁻¹ apart. PBEsol's wavenumbers lie a mean 2.6% below r²SCAN+rVV10's, and it agrees on the order of 16 of 17 pairs of bands 20 to 200 cm⁻¹ apart."}, "difference_spectrum": {"about": "r²SCAN+rVV10's harmonic spectrum of the moving groups alone, after the step less before, for a field along the normal, with Gaussian lines 20 cm⁻¹ wide at half height. These are its largest peaks above 1140 cm⁻¹ that come from the bands given, each as the km/mol of one line of the same height. A band that only shifts makes a loss beside a gain, though one of the two can be too low or too weak to be listed. Gases aren't included. Nor are any groups that were held, whose intensities can change by as much or more, as an adsorbate screens or turns them.", "peaks": [{"per_cm": 3684, "mostly": "O–H stretch of OH on Hf and Si"}, {"per_cm": 3645, "mostly": "O–H stretch of weakly hydrogen-bonded OH on Si"}, {"per_cm": 3384, "mostly": "O–H stretch of hydrogen-bonded OH on Si"}, {"per_cm": 3062, "loss": 13, "mostly": "antisymmetric C–H stretch of CH₃ on O"}, {"per_cm": 2988, "loss": 53, "mostly": "symmetric C–H stretch of CH₃ on O"}, {"per_cm": 1206, "loss": 93, "mostly": "O–C stretch of CH₃ on O"}], "held_groups": "By PBEsol's forces in fields of ±0.1 V/Å, and with each bond as a local mode, the held bonds' stretches' summed normal intensity goes from 292 to 253 km/mol for 5 O–H."}, "run_times": ["r²SCAN+rVV10 relaxation in VASP, after a rough warm-up in PBEsol, 2 runs (124 to 127 atoms): 1,403 to 1,839 s each on 32 vCPUs (AMD EPYC).", "r²SCAN+rVV10 force constants and dipole derivatives by finite differences in VASP, after a rough warm-up in PBEsol, 18 runs (124 to 127 atoms): 1,590 to 9,074 s each on 32 vCPUs (AMD EPYC, Intel Xeon).", "rev-vdW-DF2 relaxation in VASP, after a rough warm-up in PBEsol, 2 runs (124 to 127 atoms): 2,360 to 2,872 s each on 16 vCPUs (AMD EPYC, Intel Xeon).", "rev-vdW-DF2 force constants and dipole derivatives by finite differences in VASP, after a rough warm-up in PBEsol, 12 runs (124 to 127 atoms): 1,445 to 15,750 s each on 16 vCPUs (AMD EPYC, Intel Xeon).", "PBEsol relaxation in VASP, after a rough warm-up in PBEsol, 2 runs (124 to 127 atoms): 2,156 to 3,066 s each on 16 vCPUs (AMD EPYC).", "PBEsol force constants and dipole derivatives by finite differences in VASP, after a rough warm-up in PBEsol, 12 runs (124 to 127 atoms): 692 to 7,905 s each on 16 vCPUs (AMD EPYC, Intel Xeon).", "PBEsol Born charges by perturbation theory in VASP, after a rough warm-up in PBEsol, 2 runs (124 to 127 atoms): 6,771 to 6,848 s each on 16 vCPUs (AMD EPYC, Intel Xeon).", "PBEsol forces in two fields along the normal in VASP, after a rough warm-up in PBEsol, 2 runs (124 to 127 atoms): 414 to 441 s each on 16 vCPUs (AMD EPYC, Intel Xeon)."]}